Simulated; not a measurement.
{"title": "The residual resistivity of W (bcc) with Br on sites of W, 3.0 for each 100 of all its sites", "composition, at.%": {"W": 97.0, "Br": 3.0}, "the perfect crystal": "W (bcc), Im-3m (229)", "series": ["The residual resistivity of W (bcc) with Br on sites of W", "The residual resistivity of W (bcc) with defects, about 3 for each 100 of all the crystal's sites", "The residual resistivity of metals with Br on sites of the host, about 3 for each 100 of all the crystal's sites"], "method": "The Kubo–Greenwood formula, summed by our own script on the levels and velocities of plane-wave PAW DFT in VASP 6.6.1, in r²SCAN, PBEsol and LDA, all on structures that PBEsol relaxed at 400 eV on 2×2×2 k-points. Each method has one self-consistent run on each cell, on 8 other inequivalent k-points, at 400 eV, with a Gaussian smearing of 0.1 eV and the PBE PAW datasets Br and W. The runs have no spin, and no moments were tried. A periodic cell conducts perfectly by itself, so each one's conductivity, as a mean over directions, was summed with an added scattering rate η of 0.1 to 0.5 eV (a Lorentzian's half width), and fitted to 1/(ρ + aη) + cη. The result is the cells' mean ρ, and the extrapolation is our own. The atoms are at rest, so it leaves out phonons, as well as grain boundaries, surfaces, spin–orbit coupling and localisation beyond the cell.", "structures found by": "Three supercells of different shapes each had 200 W sites. In each, 6 random W atoms were replaced by Br. Each cell was shaken and relaxed on the learned potential PET-MAD, and PBEsol then relaxed its atoms and its cell. The disorder is frozen in, and wasn't annealed. We didn't calculate whether the crystal would hold so much, or would hold it in this form, so a real film may instead have other defects, clusters or a second phase.", "our tests": "We compared about 680 of our results with about 3 defects for each 100 sites, in PBEsol, with the dilute limit by another method and program, which they needn't match exactly. In hosts with ample carriers, about 530 defects with no spin gave a median of 0.99 times that limit, with four fifths between 0.78 and 1.22 times, and all between 0.3 and 2.5. Another 70 weak scatterers, whose limit is under 5 µΩ·cm, gave 0.8 to 2.3 times, and 34 that were run with spin 0.2 to 1.9. In semimetals and other hosts with few carriers, 46 gave 0.1 to 3.3 times. That leaves out the cases that we call unresolved and ten whose guests lay in another place, and no larger amount was compared. The functionals share these errors, so their spread is no bound on them.", "lab check": "This method narrowly passed its lab check on crystals. r²SCAN (or PBEsol, for three with moments) was off by a factor of 1.32 on average, where our limit for passing is 1.35, against the measured residual resistivities of 21 crystals with 2 to 26% of vacancies or solutes. It gave 0.6 to 1.3 times the measured value, but 3.5 times for one nitride whose perfect crystal is unstable. It put in the right order all ten pairs that differ only in amount, and whose measured values differ by over 20%. None had interstitials or exchanged atoms, and none was of NiAl, TiN, Ru, Mo, Rh or Ir.", "doubts": ["Spin–orbit coupling, which these values lack, raised the resistivity of a lone defect of their sort by 52% in our other runs."], "results": {"r²SCAN": {"the residual resistivity, in µΩ·cm": 36.1, "the same from each cell alone, µΩ·cm": [36.6, 32.3, 39.5], "the same from η of 0.2 to 0.6 eV, µΩ·cm": 40.0, "the same for the perfect crystal, which should give zero, µΩ·cm": 0.1, "states at the Fermi level, per eV and atom": 0.39, "the perfect crystal's states there": 0.4}, "PBEsol": {"the residual resistivity, in µΩ·cm": 33.1, "the same from each cell alone, µΩ·cm": [33.2, 33.5, 32.6], "the same from η of 0.2 to 0.6 eV, µΩ·cm": 36.8, "the same for the perfect crystal, which should give zero, µΩ·cm": 0.1, "states at the Fermi level, per eV and atom": 0.43, "the perfect crystal's states there": 0.44}, "LDA": {"the residual resistivity, in µΩ·cm": 32.5, "the same from each cell alone, µΩ·cm": [33.0, 32.4, 32.0], "the same from η of 0.2 to 0.6 eV, µΩ·cm": 35.9, "the same for the perfect crystal, which should give zero, µΩ·cm": 0.1, "states at the Fermi level, per eV and atom": 0.44, "the perfect crystal's states there": 0.45}}, "the methods' range, as % of their mean": 11, "the resistivity over the number of defects for each 100 of all the sites, µΩ·cm": {"r²SCAN": 12, "PBEsol": 11, "LDA": 11}, "each element's rough share of the states at the Fermi level within the atoms' spheres, in r²SCAN, %": {"W": 99, "Br": 1}, "the relaxed cells, in PBEsol": {"density, g/cm³": 19.3, "the perfect crystal's density, g/cm³": 19.7, "swelling over the perfect crystal with as many sites, % by volume (unsure by 0.5 points or more)": 0.3, "the largest principal strain of any cell against the perfect crystal, at equal volumes, % (unsure by up to 2 points)": 0.1, "rms move of the atoms from their sites, Å": 0.04, "shortest and typical distance from an atom of the first element to the nearest of the second, Å": {"Br–Br": [2.87, 5.28], "Br–W": [2.45, 2.66], "W–W": [2.65, 2.7]}}, "the first cell": {"vectors, Å": [[-3.143, -6.294, -12.583], [3.144, -12.588, 6.291], [-14.168, -1.575, 4.726]], "atoms, Å": [["Br", -7.89, -11.0, -4.69], ["Br", -9.45, -15.72, 0.02], ["Br", -4.71, -11.03, 1.52], ["Br", -12.67, -6.32, 3.18], ["Br", -9.63, -3.41, 3.24], ["Br", -7.88, -1.58, 1.88], ["W", -9.45, -18.82, -3.14], ["W", -7.86, -17.26, -4.74], ["W", -6.29, -15.73, -6.29], ["W", -6.28, -18.85, -3.14], ["W", -4.72, -17.31, -4.72], ["W", -3.15, -15.74, -6.29], ["W", -1.58, -14.16, -7.86], ["W", -1.57, -17.31, -4.72], ["W", -14.16, -14.17, -4.7], ["W", -12.6, -12.59, -6.29], ["W", -14.17, -17.31, -1.58], ["W", -12.59, -15.73, -3.15], ["W", -11.02, -14.15, -4.73], ["W", -9.45, -12.59, -6.3], ["W", -7.86, -11.01, -7.9], ["W", -6.27, -9.44, -9.44], ["W", -4.71, -7.87, -11.01], ["W", -12.59, -18.89, 0.0], ["W", -11.03, -17.31, -1.58], ["W", -9.45, -15.73, -3.18], ["W", -7.86, -14.19, -4.72], ["W", -6.28, -12.6, -6.29], ["W", -4.72, -11.02, -7.86], ["W", -3.15, -9.44, -9.43], ["W", -7.85, -17.3, -1.58], ["W", -6.29, -15.73, -3.14], ["W", -4.72, -14.16, -4.72], ["W", -3.13, -12.59, -6.29], ["W", -1.57, -11.02, -7.86], ["W", -4.71, -17.3, -1.58], ["W", -3.15, -15.73, -3.15], ["W", -1.57, -14.16, -4.72], ["W", -0.01, -15.74, -3.15], ["W", -15.74, -9.44, -6.29], ["W", -14.16, -7.88, -7.86], ["W", -14.17, -11.01, -4.71], ["W", -12.59, -9.43, -6.23], ["W", -10.99, -7.88, -7.8], ["W", -14.17, -14.16, -1.57], ["W", -12.59, -12.6, -3.13], ["W", -11.06, -11.02, -4.71], ["W", -9.45, -9.43, -6.29], ["W", -7.85, -7.86, -7.86], ["W", -6.28, -6.29, -9.43], ["W", -12.64, -15.74, 0.01], ["W", -11.02, -14.15, -1.58], ["W", -9.45, -12.6, -3.13], ["W", -6.28, -9.43, -6.3], ["W", -4.72, -7.87, -7.86], ["W", -3.14, -6.29, -9.44], ["W", -11.02, -17.32, 1.58], ["W", -7.85, -14.15, -1.57], ["W", -6.29, -12.6, -3.14], ["W", -4.68, -11.01, -4.73], ["W", -3.14, -9.44, -6.29], ["W", -1.58, -7.86, -7.86], ["W", -7.86, -17.32, 1.59], ["W", -6.26, -15.74, 0.0], ["W", -4.71, -14.16, -1.58], ["W", -3.14, -12.59, -3.15], ["W", -1.57, -11.01, -4.72], ["W", -3.14, -15.74, 0.0], ["W", -1.58, -14.16, -1.57], ["W", -0.01, -12.58, -3.15], ["W", 0.0, -15.73, 0.0], ["W", -14.17, -7.87, -4.71], ["W", -12.59, -6.34, -6.29], ["W", -14.16, -11.02, -1.57], ["W", -12.6, -9.45, -3.14], ["W", -11.0, -7.87, -4.7], ["W", -9.45, -6.29, -6.3], ["W", -12.59, -12.59, 0.0], ["W", -11.02, -11.0, -1.57], ["W", -9.45, -9.43, -3.13], ["W", -7.86, -7.82, -4.72], ["W", -6.29, -6.28, -6.29], ["W", -4.71, -4.72, -7.86], ["W", -12.6, -15.74, 3.15], ["W", -11.03, -14.16, 1.58], ["W", -9.45, -12.55, 0.01], ["W", -7.86, -11.01, -1.53], ["W", -6.28, -9.43, -3.15], ["W", -4.72, -7.86, -4.73], ["W", -3.15, -6.29, -6.29], ["W", -9.44, -15.74, 3.19], ["W", -7.86, -14.16, 1.59], ["W", -6.3, -12.6, 0.01], ["W", -4.72, -11.01, -1.62], ["W", -3.13, -9.43, -3.15], ["W", -1.57, -7.86, -4.71], ["W", -6.3, -15.74, 3.14], ["W", -4.72, -14.2, 1.58], ["W", -3.14, -12.59, -0.01], ["W", -1.57, -11.02, -1.57], ["W", 0.0, -9.45, -3.16], ["W", -1.57, -14.16, 1.57], ["W", 0.01, -12.59, -0.01], ["W", 1.57, -14.16, 1.58], ["W", -15.74, -6.29, -3.15], ["W", -14.16, -7.87, -1.58], ["W", -12.59, -6.3, -3.15], ["W", -12.59, -9.44, 0.0], ["W", -11.01, -7.87, -1.58], ["W", -9.45, -6.28, -3.15], ["W", -7.85, -4.72, -4.72], ["W", -12.59, -12.6, 3.14], ["W", -11.02, -11.02, 1.58], ["W", -9.46, -9.44, 0.01], ["W", -7.86, -7.87, -1.56], ["W", -6.29, -6.29, -3.13], ["W", -4.72, -4.72, -4.72], ["W", -11.02, -14.16, 4.73], ["W", -9.45, -12.6, 3.16], ["W", -7.91, -11.01, 1.59], ["W", -6.3, -9.43, 0.0], ["W", -4.72, -7.87, -1.58], ["W", -3.16, -6.3, -3.15], ["W", -1.57, -4.72, -4.73], ["W", -9.46, -15.74, 6.29], ["W", -7.86, -14.15, 4.72], ["W", -6.31, -12.6, 3.14], ["W", -3.14, -9.43, -0.01], ["W", -1.58, -7.87, -1.57], ["W", -4.72, -14.15, 4.7], ["W", -3.14, -12.6, 3.15], ["W", -1.53, -11.01, 1.58], ["W", 0.0, -9.44, 0.0], ["W", -1.58, -14.15, 4.71], ["W", 0.0, -12.59, 3.15], ["W", -12.6, -12.59, 6.29], ["W", -14.17, -4.72, -1.57], ["W", -14.18, -7.88, 1.57], ["W", -12.59, -6.3, -0.04], ["W", -11.0, -4.71, -1.56], ["W", -12.6, -9.5, 3.15], ["W", -11.02, -7.89, 1.56], ["W", -9.44, -6.31, -0.01], ["W", -7.87, -4.72, -1.58], ["W", -6.29, -3.16, -3.15], ["W", -11.02, -11.03, 4.72], ["W", -9.46, -9.44, 3.15], ["W", -7.85, -7.89, 1.58], ["W", -6.3, -6.29, 0.0], ["W", -4.73, -4.71, -1.56], ["W", -3.16, -3.14, -3.15], ["W", -11.05, -14.15, 7.85], ["W", -9.45, -12.59, 6.31], ["W", -7.86, -11.02, 4.73], ["W", -6.3, -9.44, 3.17], ["W", -4.72, -7.83, 1.58], ["W", -3.15, -6.29, 0.0], ["W", -1.63, -4.73, -1.58], ["W", -7.92, -14.14, 7.84], ["W", -6.31, -12.57, 6.29], ["W", -4.72, -11.02, 4.76], ["W", -3.14, -9.43, 3.16], ["W", -1.57, -7.87, 1.57], ["W", -0.01, -6.31, 0.01], ["W", -3.14, -12.59, 6.31], ["W", -1.59, -11.02, 4.73], ["W", 0.01, -9.44, 3.14], ["W", 0.01, -12.58, 6.28], ["W", 1.57, -11.01, 4.71], ["W", -14.18, -4.72, 1.56], ["W", -11.03, -4.73, 1.55], ["W", -9.45, -3.15, -0.04], ["W", -12.59, -9.44, 6.3], ["W", -11.01, -7.88, 4.74], ["W", -9.39, -6.38, 3.13], ["W", -7.85, -4.77, 1.54], ["W", -6.28, -3.15, -0.02], ["W", -11.02, -11.01, 7.87], ["W", -9.45, -9.44, 6.29], ["W", -7.85, -7.89, 4.73], ["W", -6.29, -6.29, 3.15], ["W", -4.71, -4.72, 1.57], ["W", -3.14, -3.15, 0.0], ["W", -1.58, -1.57, -1.58], ["W", -9.45, -12.58, 9.45], ["W", -7.87, -11.0, 7.86], ["W", -6.31, -9.43, 6.3], ["W", -4.72, -7.86, 4.72], ["W", -3.14, -6.29, 3.14], ["W", -1.57, -4.72, 1.57], ["W", -0.01, -3.15, 0.01], ["W", -1.58, -7.87, 4.71], ["W", -0.01, -6.3, 3.15], ["W", -12.66, -3.08, 3.14], ["W", -12.61, -6.31, 6.35], ["W", -11.04, -4.73, 4.75], ["W", -7.87, -4.73, 4.73], ["W", -6.22, -3.14, 3.15], ["W", -4.66, -1.57, 1.54], ["W", -0.01, -18.87, -6.29]]}, "run_times": ["relaxations with the learned potential PET-MAD, and not DFT, 4 runs (200 atoms): 24 to 57 s each on 4 vCPUs (AMD EPYC).", "PBEsol relaxation, in VASP, 6 runs (200 atoms): 486 to 4,970 s each on 32 vCPUs (AMD EPYC, Intel Xeon).", "r²SCAN single point with optical matrix elements, in VASP, 6 runs (200 atoms): 2,029 to 5,972 s each on 32 vCPUs (AMD EPYC, Intel Xeon).", "PBEsol single point with optical matrix elements, in VASP, 6 runs (200 atoms): 1,462 to 4,177 s each on 32 vCPUs (AMD EPYC, Intel Xeon).", "LDA single point with optical matrix elements, in VASP, 6 runs (200 atoms): 1,051 to 4,218 s each on 32 vCPUs (AMD EPYC, Intel Xeon)."]}